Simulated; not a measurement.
{"material": "amorphous Sn₀.₈Hf₀.₂O₂ on GaN", "family": "amorphous insulators on GaN and silicon carbide", "design": {"channel": "GaN", "host": "Sn", "guest": "Hf", "share": 0.2, "nitrogen": 0}, "what": "one cell of amorphous Sn₀.₈Hf₀.₂O₂", "formula": "Hf7Sn28O70", "method": "Quenched from the melt with the learned potential PET-MAD, which also gave the vibrations, and relaxed with its cell in r²SCAN (our DFT code). The gap with vibrations is from one snapshot, so its difference from the gap at rest is noisy. A gap is at Γ. It passes over one filled level for every 20 anions, and up to as many empty ones that are spread over fewer than ten atoms. The optical permittivity is from r²SCAN in VASP.", "check_against_measurements": {"summary": "Barriers for holes were compared with 18 photoemission values from three groups, mostly of simple oxides on GaN. A change of insulator within one group's values was 0.63 eV off, against 1.03 eV for predicting no change, but among the metal oxides alone it was hardly better than predicting no change. Barriers for electrons failed the same check (1.6 eV off, no better than no change), and oxynitrides, the interface's own dipole and the other properties are unchecked.", "properties": {"barrier for holes": {"bar": "missed, with an error in a change of 0.63 eV, where 0.5 was allowed and predicting no change gives 1.03", "least_change_taken_as_resolved": "0.65 eV"}}, "failed": {"barrier for electrons": "an error in a change of 1.63 eV, against a bar of 0.50 and 1.60 for predicting no change"}}, "known_limit": "Against 12 measured cases on GaN and SiC, ten of this method's conduction edges were within about 0.8 eV, as often high as low. MgO's was about 3 eV too low, and that of an oxide of Al and Ti 1.5 eV too high. So a change in the barrier for electrons between insulators was no better than predicting none.", "caveats": ["By our own rule, a cell is partly crystallised if its cations' strongest Bragg peak is over half a perfect crystal's. Glassy ones have 0.15 to 0.4 of it, and some lie between.", "The hybrid's gaps of these glasses can miss those of real films by about 2 eV either way. Silica's is 9.9 eV against a measured 8.9 (Afanas'ev and Stesmans, 2000), and MgO's barriers on GaN are 2.3 eV for holes and 0.1 for electrons, against a measured 1.2 and 2.8 (Supardan and colleagues, 2019)."], "quench_ps": 13.8, "partly_crystallised": false, "density_g_cm3": 6.776, "optical_permittivity_zz": 4.041, "gap_ev": {"r2scan": 1.849, "hse06": 2.894, "dielectric_dependent_pbe0": 3.609, "dielectric_dependent_pbe0_with_vibrations": 3.491}, "cations": {"Hf": {"anions_around": 6.571, "median_bond_angstrom": 2.131}, "Sn": {"anions_around": 5.893, "median_bond_angstrom": 2.071}}, "largest_force_left_ev_angstrom": 0.038, "structure_from_learned_potential": {"lattice_angstrom": [[11.22, 0.0, 0.0], [0.0, 11.22, 0.0], [0.0, 0.0, 11.22]], "sites_fractional": [["Sn", 0.042, 0.3739, 0.385], ["O", 0.8402, 0.6465, 0.6024], ["Sn", 0.8625, 0.2123, 0.1956], ["Sn", 0.9258, 0.9417, 0.3415], ["Hf", 0.2581, 0.6152, 0.5806], ["O", 0.0995, 0.9749, 0.3816], ["O", 0.2141, 0.5079, 0.7298], ["Sn", 0.5035, 0.7943, 0.6128], ["Sn", 0.9731, 0.6475, 0.7284], ["O", 0.6797, 0.4435, 0.7601], ["Sn", 0.2942, 0.0827, 0.7527], ["O", 0.166, 0.6376, 0.0804], ["O", 0.1949, 0.7398, 0.4471], ["O", 0.0021, 0.783, 0.2545], ["O", 0.734, 0.2588, 0.3258], ["O", 0.3145, 0.1332, 0.5782], ["O", 0.2873, 0.4131, 0.0014], ["Sn", 0.7145, 0.1528, 0.4753], ["O", 0.1293, 0.3373, 0.5572], ["O", 0.5745, 0.1185, 0.5865], ["O", 0.4247, 0.2467, 0.3998], ["Sn", 0.691, 0.7506, 0.914], ["O", 0.4365, 0.9435, 0.7487], ["Hf", 0.5807, 0.2981, 0.7127], ["Hf", 0.3144, 0.3185, 0.5227], ["O", 0.0746, 0.6281, 0.5798], ["Sn", 0.3791, 0.7948, 0.8526], ["O", 0.3638, 0.5308, 0.2097], ["O", 0.2494, 0.2639, 0.7878], ["O", 0.6952, 0.1751, 0.8219], ["O", 0.5544, 0.4176, 0.3334], ["O", 0.3292, 0.741, 0.6885], ["O", 0.1784, 0.1059, 0.1302], ["O", 0.9202, 0.0369, 0.1906], ["Hf", 0.3302, 0.6995, 0.1259], ["O", 0.2136, 0.2907, 0.343], ["O", 0.8179, 0.3749, 0.9466], ["Sn", 0.2395, 0.9641, 0.0461], ["Hf", 0.8105, 0.829, 0.6262], ["O", 0.4014, 0.7359, 0.2924], ["O", 0.6194, 0.6232, 0.285], ["O", 0.6469, 0.9261, 0.9513], ["Sn", 0.7995, 0.9687, 0.0657], ["Sn", 0.5441, 0.2602, 0.2507], ["O", 0.9638, 0.2326, 0.044], ["Sn", 0.5935, 0.0291, 0.8053], ["O", 0.9605, 0.2308, 0.7597], ["O", 0.2289, 0.896, 0.8705], ["Sn", 0.8585, 0.2005, 0.8968], ["O", 0.9436, 0.469, 0.7157], ["O", 0.7257, 0.288, 0.5928], ["O", 0.9824, 0.8417, 0.6957], ["O", 0.0739, 0.425, 0.9064], ["Sn", 0.9678, 0.4183, 0.0529], ["Sn", 0.793, 0.4621, 0.614], ["O", 0.3169, 0.4892, 0.458], ["O", 0.9167, 0.5848, 0.0482], ["O", 0.8327, 0.0243, 0.48], ["O", 0.6835, 0.926, 0.6981], ["O", 0.8153, 0.7372, 0.7958], ["Sn", 0.0137, 0.6738, 0.4084], ["O", 0.8287, 0.7983, 0.0382], ["O", 0.1226, 0.0518, 0.7367], ["O", 0.4188, 0.9015, 0.4931], ["Sn", 0.4621, 0.5697, 0.3648], ["Sn", 0.4452, 0.0779, 0.4626], ["O", 0.5471, 0.7447, 0.7895], ["O", 0.7613, 0.8903, 0.2628], ["O", 0.3202, 0.0344, 0.3328], ["O", 0.6296, 0.3566, 0.1205], ["O", 0.2329, 0.8455, 0.1865], ["Sn", 0.004, 0.7301, 0.0817], ["O", 0.512, 0.3607, 0.8882], ["Sn", 0.3686, 0.2677, 0.936], ["Hf", 0.6529, 0.4383, 0.9651], ["O", 0.6778, 0.5135, 0.4923], ["Sn", 0.7246, 0.7449, 0.3536], ["O", 0.8475, 0.6176, 0.334], ["Sn", 0.2841, 0.8607, 0.3619], ["O", 0.3934, 0.8486, 0.0275], ["O", 0.0775, 0.6837, 0.8656], ["O", 0.8908, 0.018, 0.9044], ["Sn", 0.158, 0.1204, 0.3003], ["O", 0.098, 0.386, 0.1745], ["O", 0.8712, 0.3925, 0.2091], ["Sn", 0.0878, 0.3493, 0.7369], ["O", 0.3517, 0.6405, 0.9408], ["O", 0.6595, 0.7948, 0.5129], ["O", 0.9944, 0.2062, 0.331], ["O", 0.445, 0.6511, 0.5244], ["O", 0.883, 0.4128, 0.4557], ["O", 0.3196, 0.0937, 0.942], ["O", 0.6327, 0.6097, 0.9942], ["Hf", 0.739, 0.4641, 0.3339], ["O", 0.3968, 0.2585, 0.1382], ["O", 0.0604, 0.8906, 0.0159], ["Sn", 0.1998, 0.5517, 0.9087], ["O", 0.0984, 0.5342, 0.3508], ["O", 0.8994, 0.8083, 0.4594], ["O", 0.4674, 0.1633, 0.7949], ["Sn", 0.0442, 0.9308, 0.8358], ["O", 0.7433, 0.1372, 0.0748], ["O", 0.5831, 0.0963, 0.3406], ["Sn", 0.27, 0.3831, 0.1812], ["O", 0.443, 0.3611, 0.6306]]}, "structure_after_r2scan": {"lattice_angstrom": [[11.225, 0.178, -0.102], [0.178, 11.451, 0.016], [-0.102, 0.016, 10.859]], "sites_fractional": [["Sn", 0.036, 0.3738, 0.3766], ["O", 0.8418, 0.6475, 0.5903], ["Sn", 0.8665, 0.2089, 0.1958], ["Sn", 0.9326, 0.9355, 0.3403], ["Hf", 0.2607, 0.6194, 0.5832], ["O", 0.1047, 0.9733, 0.3859], ["O", 0.2196, 0.5123, 0.7305], ["Sn", 0.5124, 0.7948, 0.6114], ["Sn", 0.9689, 0.6485, 0.7274], ["O", 0.6759, 0.4463, 0.7609], ["Sn", 0.2875, 0.0843, 0.7552], ["O", 0.1692, 0.6334, 0.0869], ["O", 0.1958, 0.7359, 0.4416], ["O", 0.0029, 0.7801, 0.2486], ["O", 0.7393, 0.2521, 0.3268], ["O", 0.3121, 0.1346, 0.5767], ["O", 0.2952, 0.4132, 0.0019], ["Sn", 0.7178, 0.1499, 0.4816], ["O", 0.1253, 0.3411, 0.5564], ["O", 0.577, 0.1162, 0.5971], ["O", 0.4286, 0.2471, 0.4059], ["Sn", 0.6883, 0.7539, 0.9143], ["O", 0.4283, 0.9505, 0.7564], ["Hf", 0.5831, 0.2986, 0.7188], ["Hf", 0.312, 0.3215, 0.5291], ["O", 0.0758, 0.6336, 0.5818], ["Sn", 0.3754, 0.7983, 0.8526], ["O", 0.368, 0.5309, 0.2153], ["O", 0.246, 0.2658, 0.7839], ["O", 0.6979, 0.1654, 0.8113], ["O", 0.5571, 0.4137, 0.3445], ["O", 0.3236, 0.7509, 0.6846], ["O", 0.1692, 0.1002, 0.1325], ["O", 0.9192, 0.0351, 0.1914], ["Hf", 0.331, 0.6989, 0.1316], ["O", 0.2161, 0.2885, 0.3459], ["O", 0.8158, 0.3734, 0.9482], ["Sn", 0.2374, 0.9631, 0.0489], ["Hf", 0.8055, 0.8258, 0.6149], ["O", 0.4061, 0.7345, 0.3015], ["O", 0.617, 0.6175, 0.2701], ["O", 0.6473, 0.9302, 0.9461], ["Sn", 0.7972, 0.9684, 0.0636], ["Sn", 0.5507, 0.2631, 0.2572], ["O", 0.9666, 0.2321, 0.0437], ["Sn", 0.5882, 0.0302, 0.7924], ["O", 0.9523, 0.2378, 0.7557], ["O", 0.2245, 0.9009, 0.8687], ["Sn", 0.8551, 0.1991, 0.8967], ["O", 0.94, 0.4741, 0.7169], ["O", 0.7197, 0.2924, 0.5886], ["O", 0.9739, 0.8422, 0.6974], ["O", 0.0787, 0.4259, 0.9073], ["Sn", 0.9688, 0.4163, 0.0513], ["Sn", 0.7875, 0.4669, 0.6118], ["O", 0.3231, 0.4893, 0.4634], ["O", 0.9164, 0.5811, 0.0523], ["O", 0.8309, 0.0147, 0.4849], ["O", 0.6573, 0.908, 0.6816], ["O", 0.8044, 0.7323, 0.7865], ["Sn", 0.0129, 0.6692, 0.4028], ["O", 0.832, 0.8001, 0.0288], ["O", 0.1157, 0.0578, 0.7333], ["O", 0.4211, 0.9054, 0.4976], ["Sn", 0.472, 0.5676, 0.3753], ["Sn", 0.4464, 0.0788, 0.4641], ["O", 0.5415, 0.7428, 0.7939], ["O", 0.7604, 0.8904, 0.2494], ["O", 0.3235, 0.0319, 0.3306], ["O", 0.6455, 0.374, 0.1382], ["O", 0.2327, 0.8435, 0.1896], ["Sn", 0.0057, 0.7251, 0.0689], ["O", 0.5208, 0.3548, 0.901], ["Sn", 0.3722, 0.2655, 0.9367], ["Hf", 0.6547, 0.4468, 0.9683], ["O", 0.6745, 0.5251, 0.4843], ["Sn", 0.7222, 0.7411, 0.3303], ["O", 0.8467, 0.6149, 0.3214], ["Sn", 0.2847, 0.8613, 0.3686], ["O", 0.3928, 0.8483, 0.032], ["O", 0.0707, 0.6789, 0.8738], ["O", 0.8888, 0.0205, 0.9012], ["Sn", 0.1614, 0.1207, 0.3082], ["O", 0.1046, 0.3823, 0.1717], ["O", 0.8839, 0.3864, 0.2179], ["Sn", 0.0807, 0.3492, 0.7371], ["O", 0.3499, 0.6449, 0.9421], ["O", 0.6589, 0.7908, 0.4926], ["O", 0.998, 0.2036, 0.3373], ["O", 0.451, 0.6489, 0.5368], ["O", 0.8789, 0.4149, 0.455], ["O", 0.3131, 0.0975, 0.947], ["O", 0.6374, 0.6154, 0.9982], ["Hf", 0.7378, 0.4636, 0.3214], ["O", 0.4051, 0.2602, 0.1399], ["O", 0.0582, 0.8879, 0.0145], ["Sn", 0.204, 0.5499, 0.9114], ["O", 0.0978, 0.5287, 0.3517], ["O", 0.9011, 0.805, 0.4536], ["O", 0.4659, 0.1676, 0.8011], ["Sn", 0.0409, 0.9371, 0.8317], ["O", 0.7453, 0.1399, 0.0704], ["O", 0.5878, 0.0976, 0.3457], ["Sn", 0.2766, 0.3873, 0.188], ["O", 0.4409, 0.36, 0.6406]]}, "run_times": ["r²SCAN and HSE06 on the channel's crystal in our DFT code (4 atoms): 11 s on 16 vCPUs (Intel Xeon).", "melt, quench and vibrations of the glass with PET-MAD, 6 runs (105 atoms): 2,421 to 2,535 s each on 4 vCPUs (AMD EPYC).", "r²SCAN relaxation of the glass in our DFT code, 6 runs (105 atoms): 154 to 639 s each on 16 vCPUs (AMD EPYC, Intel Xeon).", "levels of the glass in our DFT code, once with HSE06 and twice with dielectric-dependent PBE0, 6 runs (105 atoms): 308 to 719 s each on 16 vCPUs (AMD EPYC, Intel Xeon).", "melt and quench of the insulator on the channel with PET-MAD, 10 runs (297 atoms): 724 to 1,535 s each on 16 vCPUs (AMD EPYC, Intel Xeon).", "r²SCAN relaxation of the stack in our DFT code, 10 runs (387 atoms): 436 to 2,059 s each on 16 vCPUs (AMD EPYC, Intel Xeon)."]}